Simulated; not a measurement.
{"formula": "Sn2SeS3", "space_group": "P-1", "property": "one free layer's structure and bands, and the energy to peel it off the crystal", "method": {"name": "r²SCAN+rVV10, with HSE06 for the gap that is marked so", "program": "dft", "known_error": "In our tests its exfoliation energies lay within the wide scatter of measurements for three crystals and 35% under the one measurement for a fourth, the gaps of 11 monolayers were on average a fifth narrower than tunnelling spectra give on a substrate (which itself narrows them), and the ionisation energies of three dichalcogenides were within 0.15 eV of the usual values on a substrate, so that with the narrow gaps their affinities came out 0.4 to 0.6 eV too large, while wide-gap BN's ionisation energy was 1.5 eV too small. Those tests were all without HSE06."}, "notes": ["The layer's other figures leave out spin–orbit coupling.", "The shortest contact between the crystal's layers is Se–Se.", "The layer was relaxed with about 14 Å of vacuum between its images, keeping its symmetry, and wasn't tested for distortions or unstable vibrations. Its cell is converged to about 0.3% by its stress, with any steps made between relaxations in fixed cells.", "The space group and the ground state are the bulk crystal's, as are the sizes of the errors in the later notes, though their warnings about the method hold for the layer too."], "caution": "Some of these results are doubtful; see the notes after them.", "values": {"exfoliation_energy_meV_per_Å2": 15.2, "exfoliation_energy_meV_per_atom": 60, "exfoliation_energy_from_a_better_stacking_meV_per_Å2": 16.2, "layer_band_gap_eV": 1.58, "layer_gap_is_direct": null, "layer_least_direct_gap_eV": 1.65, "layer_least_direct_gap_at": "Γ", "layer_band_gap_hse06_eV": 2.04, "layer_band_gap_with_spin_orbit_eV": 1.58, "layer_ionisation_energy_eV": 6.81, "layer_electron_affinity_eV": 5.23, "layer_magnetic_order": "none", "layer_thickness_between_outermost_nuclei_Å": 3.24, "layer_strain_when_freed_percent": -0.2, "layer_spacing_in_the_crystal_Å": 6.13, "shortest_contact_between_layers_Å": 3.65}, "structure": {"free_layer": {"layer_group_in_its_standard_setting": "c2/m11", "cell": {"a": 7.39, "b": 7.39, "gamma": 120.0}, "columns": ["element", "x", "y", "height_Å"], "atoms": [["Sn", 0.7508, 0.5016, -0.003], ["Sn", 0.2478, 0.0, 0.0], ["Sn", 0.7522, 0.0, 0.0], ["Sn", 0.2492, 0.4984, 0.003], ["Se", 0.5831, 0.1661, -1.618], ["Se", 0.4169, 0.8339, 1.618], ["S", 0.0832, 0.1665, -1.455], ["S", 0.0838, 0.667, -1.45], ["S", 0.5832, 0.667, -1.45], ["S", 0.4168, 0.333, 1.45], ["S", 0.9162, 0.333, 1.45], ["S", 0.9168, 0.8335, 1.455]], "relaxed_in": "r²SCAN+rVV10"}, "bulk_crystal": {"cell": {"a": 6.5, "b": 7.401, "c": 7.402, "alpha": 60.02, "beta": 89.59, "gamma": 73.06}, "sites": [["Sn", "2i", 0.0007, 0.2488, 0.0018], ["Sn", "2i", -0.001, 0.2479, 0.5], ["Se", "2i", 0.2623, 0.4941, 0.3756], ["S", "2i", 0.2363, 0.0038, 0.8712], ["S", "2i", 0.2366, 0.5037, 0.872], ["S", "2i", 0.2374, 0.0038, 0.3722]], "relaxed_in": "r²SCAN+rVV10", "starting_structure": "a calculated one from the Open Quantum Materials Database"}}, "ground_state": {"method": "r²SCAN+rVV10", "program": "dft", "energy_above_hull_meV_per_atom": 8, "magnetic_order": "none"}, "notes_on_the_results": {"notes": ["By an estimate from runs of rigid layers, the crystal would gain 1.0 meV/Å² by sliding its layers to another stacking.", "The layer's gap comes out indirect, with its valence top at a point 0.6 of the way from Γ to M and its conduction bottom at Γ, but by under 0.1 eV, too little for the method to settle.", "In HSE06, by the DFT code, at the same positions and without spin–orbit coupling, the layer's gap is 2.04 eV, direct or nearly so. The crystal's gap in HSE06 is 1.61 eV.", "In the DFT code's r²SCAN+rVV10, the layer's gap is 1.58 eV with spin–orbit coupling and 1.58 eV without.", "The remaining notes are on the crystal's structure and ground state.", "At its size, the gap in r²SCAN+rVV10 is typically 20 to 40% too narrow, by our tests, and can be under half the real one."]}, "run_times": {"this_property": ["r²SCAN+rVV10 single point, 11 runs (12 atoms): from 12 s to 15 s (both of those: 45 k-points) on 4 vCPUs (AMD EPYC), summing to 2.5 min.", "r²SCAN+rVV10 relaxation in a fixed cell, 4 runs (12 atoms, 9 k-points, cell with vacuum): from 8 s (5 steps) to 11 s (4 steps) on 16 vCPUs (AMD EPYC), summing to 37 s.", "r²SCAN+rVV10 single point with band energies, 4 runs (12 atoms, 9 k-points, cell with vacuum): from 9 s (bands at 36 k-points) to 15 s (bands at 34 k-points) on 16 vCPUs (AMD EPYC), summing to 49 s.", "HSE06 single point with band energies, 2 runs (12 atoms): 25 s (16 k-points, bands at 2 k-points, cell with vacuum) and 27 s (4×4×4 k-mesh, bands at 3 k-points) on 32 vCPUs (AMD EPYC).", "r²SCAN+rVV10+SOC single point with band energies (12 atoms, 9 k-points, bands at 11 k-points, cell with vacuum): 19 s on 16 vCPUs (AMD EPYC).", "Together these used 66 vCPU-minutes."]}}